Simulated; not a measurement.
{"formula": "CdAs", "space_group": "Pbca", "property": "infrared spectrum", "method": {"name": "r²SCAN, from the harmonic vibrations at Γ and the Born charges", "program": "dft", "known_error": "In our tests of r²SCAN on 200 measured infrared and Raman lines of 41 crystals, half of the frequencies were within 1.6% and nine in ten within 7%, soft ones worst, but no intensity was compared with a measurement."}, "notes": ["By symmetry, the optical modes are 6Ag + 6B1g + 6B2g + 6B3g, seen in Raman spectra alone; 5B1u + 5B2u + 5B3u, seen in infrared spectra alone; and 6Au, seen in neither.", "Only a few kinds of bond are examined in naming a mode's motion, so it may also stretch others.", "The lines are at their harmonic, transverse frequencies. Stability away from Γ wasn't calculated. Intensities are areas, averaged over directions and for a mole of the formula as it's written. A relative one has the largest as 100, and is null where symmetry forbids the line. Brackets give the direction of the field that is absorbed. Only the main shares of the kinetic energy are given."], "caution": "The crystal's structure or ground state is in some doubt; see the notes after the results.", "structure": {"cell": {"a": 6.038, "b": 7.852, "c": 8.086}, "sites": [["Cd", "8c", 0.0456, 0.1301, 0.1383], ["As", "8c", 0.1331, 0.5648, 0.9047]], "relaxed_in": "r²SCAN", "starting_structure": "a calculated one from the Materials Project"}, "values": {"infrared_active_lines": 15, "strongest_line_cm-1": 188, "its_intensity_km_per_mol": 101, "total_intensity_km_per_mol": 394, "highest_polar_longitudinal_frequency_cm-1": 205, "lines": [{"frequency_cm-1": 35, "symmetry": "B2u (∥ b)", "relative_intensity": 9, "raman_active": false, "kinetic_energy": "Cd 88%"}, {"frequency_cm-1": 35, "symmetry": "Au", "relative_intensity": null, "raman_active": false, "kinetic_energy": "Cd 78%, As 22%"}, {"frequency_cm-1": 50, "symmetry": "Au", "relative_intensity": null, "raman_active": false, "kinetic_energy": "Cd 66%, As 34%"}, {"frequency_cm-1": 51, "symmetry": "B1u (∥ c)", "relative_intensity": 3, "raman_active": false, "kinetic_energy": "Cd 85%, As 15%"}, {"frequency_cm-1": 52, "symmetry": "Ag", "relative_intensity": null, "raman_active": true, "kinetic_energy": "Cd 94%"}, {"frequency_cm-1": 53, "symmetry": "B3u (∥ a)", "relative_intensity": 2, "raman_active": false, "kinetic_energy": "Cd 93%"}, {"frequency_cm-1": 56, "symmetry": "B2g", "relative_intensity": null, "raman_active": true, "kinetic_energy": "Cd 76%, As 24%"}, {"frequency_cm-1": 58, "symmetry": "B1g", "relative_intensity": null, "raman_active": true, "kinetic_energy": "Cd 90%"}, {"frequency_cm-1": 64, "symmetry": "B1u (∥ c)", "relative_intensity": 11, "raman_active": false, "kinetic_energy": "As 56%, Cd 44%"}, {"frequency_cm-1": 64, "symmetry": "Au", "relative_intensity": null, "raman_active": false, "kinetic_energy": "Cd 70%, As 30%"}, {"frequency_cm-1": 66, "symmetry": "B2u (∥ b)", "relative_intensity": 0, "raman_active": false, "kinetic_energy": "As 55%, Cd 45%"}, {"frequency_cm-1": 67, "symmetry": "Ag", "relative_intensity": null, "raman_active": true, "kinetic_energy": "Cd 84%, As 16%"}, {"frequency_cm-1": 71, "symmetry": "B3g", "relative_intensity": null, "raman_active": true, "kinetic_energy": "Cd 85%, As 15%"}, {"frequency_cm-1": 71, "symmetry": "B3u (∥ a)", "relative_intensity": 16, "raman_active": false, "kinetic_energy": "As 66%, Cd 34%"}, {"frequency_cm-1": 72, "symmetry": "Ag", "relative_intensity": null, "raman_active": true, "kinetic_energy": "Cd 78%, As 22%"}, {"frequency_cm-1": 75, "symmetry": "B1g", "relative_intensity": null, "raman_active": true, "kinetic_energy": "Cd 85%, As 15%"}, {"frequency_cm-1": 77, "symmetry": "B3g", "relative_intensity": null, "raman_active": true, "kinetic_energy": "Cd 91%"}, {"frequency_cm-1": 89, "symmetry": "B2g", "relative_intensity": null, "raman_active": true, "kinetic_energy": "Cd 95%"}, {"frequency_cm-1": 93, "symmetry": "Au", "relative_intensity": null, "raman_active": false, "kinetic_energy": "As 69%, Cd 31%"}, {"frequency_cm-1": 106, "symmetry": "B2g", "relative_intensity": null, "raman_active": true, "kinetic_energy": "Cd 97%"}, {"frequency_cm-1": 112, "symmetry": "B2u (∥ b)", "relative_intensity": 5, "raman_active": false, "kinetic_energy": "Cd 57%, As 43%"}, {"frequency_cm-1": 117, "symmetry": "B3g", "relative_intensity": null, "raman_active": true, "kinetic_energy": "Cd 92%"}, {"frequency_cm-1": 120, "symmetry": "B3u (∥ a)", "relative_intensity": 54, "raman_active": false, "kinetic_energy": "Cd 69%, As 31%"}, {"frequency_cm-1": 122, "symmetry": "B1u (∥ c)", "relative_intensity": 32, "raman_active": false, "kinetic_energy": "As 55%, Cd 45%"}, {"frequency_cm-1": 128, "symmetry": "B1g", "relative_intensity": null, "raman_active": true, "kinetic_energy": "Cd 85%"}, {"frequency_cm-1": 151, "symmetry": "B1u (∥ c)", "relative_intensity": 39, "raman_active": false, "kinetic_energy": "As 67%, Cd 33%"}, {"frequency_cm-1": 154, "symmetry": "B2u (∥ b)", "relative_intensity": 16, "raman_active": false, "kinetic_energy": "As 88%"}, {"frequency_cm-1": 165, "symmetry": "Au", "relative_intensity": null, "raman_active": false, "kinetic_energy": "As 76%, Cd 24%"}, {"frequency_cm-1": 171, "symmetry": "B3u (∥ a)", "relative_intensity": 0, "raman_active": false, "kinetic_energy": "As 90%"}, {"frequency_cm-1": 172, "symmetry": "B2g", "relative_intensity": null, "raman_active": true, "kinetic_energy": "As 97%"}, {"frequency_cm-1": 176, "symmetry": "B3g", "relative_intensity": null, "raman_active": true, "kinetic_energy": "As 92%"}, {"frequency_cm-1": 176, "symmetry": "B1u (∥ c)", "relative_intensity": 52, "raman_active": false, "kinetic_energy": "As 68%, Cd 32%"}, {"frequency_cm-1": 179, "symmetry": "B1g", "relative_intensity": null, "raman_active": true, "kinetic_energy": "As 82%, Cd 18%"}, {"frequency_cm-1": 183, "symmetry": "B3u (∥ a)", "relative_intensity": 52, "raman_active": false, "kinetic_energy": "As 67%, Cd 33%"}, {"frequency_cm-1": 183, "symmetry": "Ag", "relative_intensity": null, "raman_active": true, "kinetic_energy": "As 82%, Cd 18%"}, {"frequency_cm-1": 187, "symmetry": "B1g", "relative_intensity": null, "raman_active": true, "kinetic_energy": "As 79%, Cd 21%"}, {"frequency_cm-1": 188, "symmetry": "B2u (∥ b)", "relative_intensity": 100, "raman_active": false, "kinetic_energy": "As 61%, Cd 39%"}, {"frequency_cm-1": 198, "symmetry": "Au", "relative_intensity": null, "raman_active": false, "kinetic_energy": "As 68%, Cd 32%"}, {"frequency_cm-1": 201, "symmetry": "B3g", "relative_intensity": null, "raman_active": true, "kinetic_energy": "As 78%, Cd 22%"}, {"frequency_cm-1": 206, "symmetry": "B2g", "relative_intensity": null, "raman_active": true, "kinetic_energy": "As 72%, Cd 28%"}, {"frequency_cm-1": 209, "symmetry": "Ag", "relative_intensity": null, "raman_active": true, "kinetic_energy": "As 73%, Cd 27%"}, {"frequency_cm-1": 242, "symmetry": "B3g", "relative_intensity": null, "raman_active": true, "kinetic_energy": "As 98%", "motion": "stretches As–As"}, {"frequency_cm-1": 242, "symmetry": "B2g", "relative_intensity": null, "raman_active": true, "kinetic_energy": "As 100%", "motion": "stretches As–As"}, {"frequency_cm-1": 242, "symmetry": "Ag", "relative_intensity": null, "raman_active": true, "kinetic_energy": "As 100%", "motion": "stretches As–As"}, {"frequency_cm-1": 242, "symmetry": "B1g", "relative_intensity": null, "raman_active": true, "kinetic_energy": "As 99%", "motion": "stretches As–As"}]}, "ground_state": {"method": "r²SCAN", "program": "dft", "energy_above_hull_meV_per_atom": 11, "magnetic_order": "none"}, "notes_on_the_results": {"notes": ["The Born charges, as means over directions and each element's atoms, are 2.37 for Cd and −2.37 for As. A line's dipole needn't follow from the mean Born charges, since their principal values run from 1.81 to 2.73 for Cd and from −3.07 to −1.35 for As.", "The remaining notes are on the crystal's structure and ground state.", "In r²SCAN, a gap as narrow as this crystal's is often half the real one, or less."]}, "run_times": {"this_property": ["r²SCAN DFPT Γ-point phonons, permittivity and Born charges with their ground state (16 atoms, 96 k-points, 448-point k-mesh for the density and further k-points of its own for the field's response): 7.2 min on 16 vCPUs (Intel Xeon)."]}}